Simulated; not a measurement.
{"formula": "Ti5B2As", "space_group": "I4/mcm", "property": "Bader charges", "method": {"name": "r²SCAN, with Bader's analysis of the density", "program": "our DFT code", "known_error": "In our tests on over 100 crystals, our DFT code's and VASP's mean charges of an element differed by 0.01 e in the median, and by about 0.3 e at most, in perchlorates, where our DFT code's match a calculation with all the electrons."}, "notes": ["Sites are numbered by element in the order of the structure's list, and are given only where an element's atoms differ by 0.05 e or more.", "A Bader charge is not an oxidation state: in a salt it's usually smaller, and in an alloy it also counts how the atoms share the space.", "Our own script averages the atoms' charges, and gives any maximum of the density on a bond between two like atoms of a non-metal or metalloid to those atoms.", "Electrons between the atoms, as in an electride, count as an atom's unless the density has a maximum there.", "The remaining notes are on the crystal's structure and ground state.", "r²SCAN can give a metal moments that are too large, or that the real one lacks, and can choose the wrong order."], "caution": "The crystal's structure or ground state is in some doubt; see the notes after the results.", "values": {"mean_charges_e": {"Ti": 1.15, "B": -1.83, "As": -2.09}, "charges_of_unlike_sites_e": {"Ti1": 1.04, "Ti2": 1.18}, "mean_basin_volumes_Å3": {"Ti": 11.1, "B": 14.0, "As": 23.9}}, "structure": {"cell": {"a": 6.092, "c": 11.578}, "sites": [["Ti", "4c", 0, 0, 0], ["Ti", "16l", 0.172, 0.672, 0.1336], ["B", "8h", 0.3902, 0.8902, 0], ["As", "4a", 0, 0, 0.25]], "relaxed_in": "r²SCAN", "starting_structure": "a calculated one from the Alexandria database"}, "ground_state": {"method": "r²SCAN", "program": "our DFT code", "energy_above_hull_meV_per_atom": 57, "magnetic_order": "ferromagnetic", "kind_of_order_is_decided_in_this_method": false}, "notes_on_the_results": {"notes": ["The remaining notes are on the crystal's structure and ground state.", "The magnetic order is undecided, since the lowest states are too close to rank with confidence."]}, "run_times": {"this_property": ["Our DFT code, r²SCAN single point with Bader charges (16 atoms, 8×8×8 k-mesh, spin-polarised): 52 s on 16 vCPUs (Intel Xeon)."]}}